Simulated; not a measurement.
{"formula": "LuBi2O4Br", "space_group": "P4/mmm", "property": "relaxed structure and formation energy", "method": {"name": "r²SCAN", "program": "dft", "known_error": "On oxides and halides in our tests, it missed measured formation enthalpies by 0.07 eV per atom and volumes by 1% on average. Its competing phases and elements may have used one too. Put on one zero, their energies agreed within 0.13 meV per atom in nine of ten, but about one magnetic run in fifty ended in another state."}, "notes": ["A learned potential took the relaxation's first steps, and DFT finished it. No distortion of lower symmetry was looked for, except any that an order of spins or orbitals brings, so the crystal may be unstable against one.", "The values with spin–orbit coupling rest on a further run, with no atom moved. All the others leave it out. In our tests on four compounds of Pb, formation energies lay 0.12 eV per atom below measured enthalpies on average without the coupling, and 0.03 below with it.", "The hull is built from a list of measured and predicted phases of these elements, in the same method. Most of those were relaxed by a learned potential and then loosely by DFT, which in a few left the potential's cell as it was.", "Without spin–orbit coupling, which lowers free atoms of Tl, Pb, Bi and Po, the cohesive energy is too high.", "Our list of phases has no other structure of this formula, so none was compared.", "The gap in r²SCAN is typically 20 to 30% too narrow, by our tests.", "With spin–orbit coupling a gap in r²SCAN is usually too narrow, so it needn't be nearer the real one than the gap without."], "structure": {"cell": {"a": 3.848, "c": 9.24}, "sites": [["Lu", "1a", 0, 0, 0], ["Bi", "2h", 0.5, 0.5, 0.2662], ["O", "4i", 0, 0.5, 0.1453], ["Br", "1b", 0, 0, 0.5]], "relaxed_in": "r²SCAN", "before_relaxation": {"source": "a measured one from the Crystallography Open Database", "space_group": "P4/mmm", "cell": {"a": 3.841, "c": 9.12}, "sites": [["Lu", "1a", 0, 0, 0], ["Bi", "2h", 0.5, 0.5, 0.2707], ["O", "4i", 0, 0.5, 0.146], ["Br", "1b", 0, 0, 0.5]]}}, "values": {"formation_energy_eV_per_atom": -2.147, "energy_above_hull_meV_per_atom": 0, "cohesive_energy_eV_per_atom": 4.85, "band_gap_eV": 1.9, "gap_is_direct": false, "least_direct_gap_eV": 2.19, "density_g_per_cm3": 8.94, "volume_Å3_per_atom": 17.1, "magnetic_order": "none", "formation_energy_with_spin_orbit_eV_per_atom": -2.035, "band_gap_with_spin_orbit_eV": 1.66, "least_direct_gap_with_spin_orbit_eV": 1.96, "dimensions_of_bonding": 3, "is_polar": false, "nearest_neighbours_Å": {"Bi–O": 2.22, "Lu–O": 2.35, "Bi–Br": 3.47}, "neighbours": {"Lu": "8 O at 2.35 Å [LuO₈ cube]", "Bi": "4 O at 2.22 Å and 4 Br at 3.47 Å", "O": "2 Bi at 2.22 Å and 2 Lu at 2.35 Å", "Br": "8 Bi at 3.47 Å"}, "shortest_distances_of_other_pairs_Å": {"Lu–Bi": 3.67, "Lu–Lu": 3.85, "Bi–Bi": 3.85}, "lowest_mixture_of_other_formulas": [{"formula": "Bi4O5Br2", "space_group": "P2_1", "share_of_atoms": 0.688, "formation_energy_eV_per_atom": -1.297, "structure_is_from": "the Materials Project"}, {"formula": "Lu2O3", "space_group": "Ia-3", "share_of_atoms": 0.312, "formation_energy_eV_per_atom": -3.86, "structure_is_from": "the Materials Project"}], "energy_above_that_mixture_meV_per_atom": -49}, "measured": ["Measured at an unlisted temperature: a = 3.841 Å and c = 9.120 Å (Schmidt et al., Zeitschrift für anorganische und allgemeine Chemie 626, 125, 2000; COD 1526531). The relaxed volume is 1.7% larger. In the measured cell, the relaxed fractional coordinates put every atom within 0.05 Å of its measured place.", "Measured: volume 16.82 Å³/atom (diffraction)."], "notes_on_the_results": {"notes": ["Through its 8 O, Lu shares edges with 4 Lu and 8 Bi. Through its 4 O and 4 Br, Bi shares faces with 5 Bi, edges with 4 Lu and 4 Bi, and corners with 8 Bi.", "The formation energy is relative to hcp Lu (ferromagnetic in r²SCAN, unlike the real metal; the moments lower that metal by about 25 meV per Lu atom), rhombohedral Bi, O₂ molecules and solid Br₂.", "The relaxed crystal is itself among the listed phases, one from the Materials Project, and the Materials Project or the COD lists a sample in its space group.", "No moments survive from a start with parallel spins.", "The band gap is indirect, from R to Γ. The least direct gap lies at Γ."]}, "run_times": {"relaxation_and_ground_state": ["r²SCAN single point, 2 runs (8 atoms): 4 s (75 k-points) and 8 s (72 k-points, spin-polarised) on 4 vCPUs (AMD EPYC).", "r²SCAN relaxation, 2 runs (8 atoms): 10 s (72 k-points, 6 steps) and 10 s (294 k-points, 2 steps) on 4 vCPUs (AMD EPYC).", "r²SCAN single point with band energies, 2 runs (8 atoms, 72 k-points): 6 s (bands at 14 k-points) and 10 s (bands at 64 k-points) on 4 vCPUs (AMD EPYC).", "r²SCAN+SOC single point with band energies (8 atoms, 75 k-points, bands at 11 k-points): 14 s on 4 vCPUs (AMD EPYC).", "r²SCAN+SOC single point with band energies (8 atoms, 75 k-points, with a search for the band edges over many further k-points): 7 s on 16 vCPUs (AMD EPYC).", "Together these used 6.0 vCPU-minutes."]}}